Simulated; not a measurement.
{"formula": "Ti4Sb2N", "space_group": "I4/mmm", "property": "a calculation that gave no result", "of": {"calculation": "magnetocrystalline anisotropy", "settings": {"functional": "r2SCAN", "self-consistent": false}}, "method": {"name": "magnetocrystalline anisotropy, for the crystal as relaxed in r²SCAN", "program": "dft"}, "notes": ["The remaining notes are on the crystal's structure and ground state.", "r²SCAN can give a metal moments that are too large, or that the real one lacks, and can choose the wrong order."], "caution": "The crystal's structure or ground state is in some doubt; see the notes after the results.", "structure": {"cell": {"a": 4.15, "c": 14.021}, "sites": [["Ti", "4c", 0, 0.5, 0], ["Ti", "4e", 0, 0, 0.1493], ["Sb", "4e", 0, 0, 0.3532], ["N", "2a", 0, 0, 0]], "relaxed_in": "r²SCAN", "starting_structure": "a calculated one from the Alexandria database"}, "ground_state": {"method": "r²SCAN", "program": "dft", "energy_above_hull_meV_per_atom": 59, "magnetic_order": "ferrimagnetic", "kind_of_order_is_decided_in_this_method": false}, "notes_on_the_results": {"notes": ["The anisotropy is not settled, since the spins' response to spin–orbit coupling could not be solved.", "The remaining notes are on the crystal's structure and ground state.", "The magnetic order is undecided, since the runs disagree on how the lowest states rank."]}, "run_times": {"this_calculation": ["r²SCAN single point with force-theorem magnetic anisotropy, stopped by an error (14 atoms, 300 k-points, spin-polarised): 1.8 min on 16 vCPUs (Intel Xeon)."]}}